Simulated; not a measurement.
{"formula": "Na3CeI6", "space_group": "C2", "property": "orbital make-up of the electronic states", "method": {"name": "r²SCAN+U (U = 1 eV on Ce), with Löwdin's projections of the states", "program": "dft", "known_error": "We haven't tested it with a U on an f shell, and without a U another choice of orbitals often changes a share by 10 to 60% of itself, and typically moves a centre by 0.1 eV, or by 0.3 for an early metal's d and 0.7 for a metal's p."}, "notes": ["The DFT code projects the states on free atoms' orbitals, made orthogonal by Löwdin's method, and our own script averages over energy, so counts and shares are approximate.", "A shell's centre is the mean energy of the middle 80% of its filled states, over all its element's atoms, and its marks are the means around their 10% and 90% points. Its count includes its share of the bonds, so a formally empty shell has one too.", "Energies are from the valence-band top, and states are counted down to −12 eV, or −17 for Ce 5d and I 5p. A shell may have gaps between its marks, so its centre is a mean and needn't be a level. Weight in a distant band can pull a mark far out, and the centre too.", "The U lowers the filled states of the shell that it acts on and raises the empty ones, so these figures depend on its size.", "The shares of the highest filled and the lowest empty state are means over any states that are degenerate with them. Those within 0.3 eV can differ, since a flatter band nearby can outweigh that state.", "The rest of the states lies in shells that aren't named, such as most elements' outer s, or in no orbital, as between the atoms. Most metals' empty p shells aren't projected on, so their neighbours' counts and shares take in part of that weight.", "The d shell of Ce is wide enough to take in part of the neighbours' states, so its weight in the filled states can be too high.", "These states are calculated without spin–orbit coupling, which would split Ce 4f and I 5p.", "The remaining notes are on the crystal's structure and ground state.", "In our tests on UO₂, CeO₂ and CeF₃, the gap in r²SCAN+U was about 1 to 3 eV too narrow (against the measured gaps in Chen and Kaltsoyannis, J. Phys. Chem. C 126, 11426, 2022; Lukens et al., Chemical Science, 2023; and Itoh et al., Journal of Luminescence, 2009).", "r²SCAN+U can choose the wrong magnetic order, or give one to a crystal that really has none."], "caution": "The crystal's structure or ground state is in some doubt; see the notes after the results.", "values": {"filled_shells": {"Ce 5d": {"electrons_per_atom": 1.7, "centre_eV": null, "lower_mark_eV": null, "upper_mark_eV": -1.3}, "Ce 4f": {"electrons_per_atom": 1.2, "centre_eV": -0.07, "lower_mark_eV": -1.0, "upper_mark_eV": 0.0}, "I 5p": {"electrons_per_atom": 5.5, "centre_eV": -1.49, "lower_mark_eV": -2.4, "upper_mark_eV": -0.8}}, "shares_within_0.3_eV_of_the_valence_band_top_percent": {"Ce 4f": 100}, "shares_within_0.3_eV_of_the_conduction_band_bottom_percent": {"Ce 4f": 96, "I 5p": 3, "the rest": 1}, "shares_of_the_highest_filled_state_percent": {"Ce 4f": 100}, "shares_of_the_lowest_empty_state_percent": {"Ce 4f": 96, "I 5p": 3, "the rest": 1}, "other_spins_edge_below_the_valence_band_top_eV": 0.59, "other_spins_edge_above_the_conduction_band_bottom_eV": 0.88, "top_and_bottom_have_opposite_spins": false}, "structure": {"cell": {"a": 7.965, "b": 13.713, "c": 7.917, "beta": 109.85}, "sites": [["Na", "2a", 0, 0, 0], ["Na", "2a", 0, 0.3342, 0], ["Na", "2b", 0, 0.8351, 0.5], ["Ce", "2a", 0, 0.6652, 0], ["I", "4c", 0.2402, 0.8294, 0.2463], ["I", "4c", 0.2445, 0.6695, 0.7585], ["I", "4c", 0.2474, 0.5017, 0.2415]], "relaxed_in": "r²SCAN+U (U = 1 eV on Ce)", "starting_structure": "a guess, made by putting other elements into another crystal's structure, and relaxing or resizing it with learned potentials"}, "ground_state": {"method": "r²SCAN+U", "program": "dft", "energy_above_hull_meV_per_atom": 5, "magnetic_order": "ferromagnetic", "kind_of_order_is_decided_in_this_method": false}, "notes_on_the_results": {"notes": ["Part of Ce 5d lies far down, among the s bands, which pull its lower mark down to −10.1 eV, and can pull its centre too, which comes out at −2.62 eV, so neither is given as a value.", "The remaining notes are on the crystal's structure and ground state.", "The magnetic order is undecided, since the lowest states are too close to rank with confidence. The spins lie 7.9 Å or more apart and hardly couple, so they would be paramagnetic at all but the lowest temperatures.", "The electrons with a U may settle in several states, and this is the lowest that a search found in this cell."]}, "run_times": {"this_property": ["r²SCAN+U single point with density of states (10 atoms, 4×4×4 k-mesh, 648-point k-mesh for the density of states, spin-polarised): 4.6 min on 16 vCPUs (Intel Xeon)."]}}